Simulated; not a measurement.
{"formula": "C16H13NO3S2", "space_group": "P2_1", "property": "relaxed structure and formation energy", "method": {"name": "r²SCAN+rVV10", "program": "dft", "known_error": "On molecular and organic crystals with hydrogen in our tests, none with a Hubbard U, it put 14 formation energies 0.1 eV per atom below their measured enthalpies, and made volumes 5% too small, on average. Its competing phases and elements may have used any of our builds. Put on one zero, their energies agreed within 0.13 meV per atom in nine of ten, but about one magnetic run in fifty ended in another state."}, "notes": ["The hull is built from a list of measured and predicted phases of these elements, in the same method. Most of those were relaxed by a learned potential and then loosely by DFT, which in a few left the potential's cell as it was.", "The formation energy leaves out zero-point energy, which matters with so much hydrogen, and in our tests those of compounds rich in N–H bonds lay 0.06 to 0.19 eV per atom below their measured enthalpies.", "The cohesive energy is relative to free atoms, and not to free molecules.", "An organic compound can lie far above the hull and still keep, since its bonds change only over high barriers.", "The groups are judged by their atoms' distances, and leave out bonds to metals.", "A label such as C1 counts that element's sites, in the structure's order.", "The formation energy is relative to graphite, H₂ molecules, O₂ molecules, N₂ molecules and orthorhombic S₈.", "Our list of phases has no other structure of this formula, so none was compared.", "In a crystal of molecules, the gap in r²SCAN+rVV10 was typically 35 to 45% narrower than by G₀W₀ in our tests."], "values": {"formation_energy_eV_per_atom": -0.131, "energy_above_hull_meV_per_atom": 234, "cohesive_energy_eV_per_atom": 5.08, "band_gap_eV": 2.69, "gap_is_direct": true, "least_direct_gap_eV": 2.69, "density_g_per_cm3": 1.59, "volume_Å3_per_atom": 9.89, "magnetic_order": "none", "covalent_groups_of_non_metals_per_formula_unit": {"C16H13NO3S2": 1}, "dimensions_of_bonding": 0, "is_polar": true, "nearest_neighbours_Å": {"H–N": 1.02, "C–H": 1.08, "C–O": 1.23, "C–C": 1.35, "O–S": 1.43, "C–S": 1.71}, "neighbours": {"C1, C2, C4, C7, C8, C9, C10, C14, C15 and C16": "1 H at 1.08 to 1.09 Å and 2 C at 1.35 to 1.45 Å (C–C–C 120 to 125°)", "C3": "2 C at 1.40 and 1.41 Å (121° apart) and 1 S at 1.74 Å", "C5": "1 C at 1.35 Å and 2 S at 1.71 and 1.78 Å", "C6 and C13": "3 C at 1.39 to 1.50 Å", "C11": "2 H at 1.09 and 1.10 Å (109° apart), 1 N at 1.48 Å and 1 C at 1.50 Å (N–C–C 109°)", "C12": "1 O at 1.23 Å and 2 C at 1.45 and 1.47 Å", "H1, H2, H4, H5, H6, H7, H8, H9, H10, H11, H12 and H13": "1 C at 1.08 to 1.10 Å", "H3": "1 N at 1.02 Å, facing 1 O at 1.82 Å (N–H···O 174°)", "O1 and O2": "1 S at 1.43 to 1.44 Å", "O3": "1 C at 1.23 Å", "N": "1 H at 1.02 Å, 1 C at 1.48 Å and 1 S at 1.62 Å (C–N–S 119°)", "S1": "2 C at 1.71 and 1.74 Å (102° apart)", "S2": "2 O at 1.43 and 1.44 Å (121° apart), 1 N at 1.62 Å and 1 C at 1.78 Å"}, "lowest_mixture_of_other_formulas": [{"formula": "C", "share_of_atoms": 0.436}, {"formula": "H2O", "space_group": "R-3", "share_of_atoms": 0.257, "formation_energy_eV_per_atom": -1.067, "structure_is_from": "the Materials Project"}, {"formula": "(NH4)2S5", "space_group": "P2_1/c", "share_of_atoms": 0.161, "formation_energy_eV_per_atom": -0.3, "structure_is_from": "the Materials Project"}, {"formula": "CH4", "space_group": "I-43m", "share_of_atoms": 0.107, "formation_energy_eV_per_atom": -0.258, "structure_is_from": "the Materials Project"}, {"formula": "(NH4)2S", "space_group": "Fm-3m", "share_of_atoms": 0.039, "formation_energy_eV_per_atom": -0.377, "structure_is_from": "OQMD"}], "energy_above_that_mixture_meV_per_atom": 234}, "structure": {"cell": {"a": 10.339, "b": 5.606, "c": 12.376, "beta": 105.2}, "sites": [["C", "2a", 0.011, 0.0069, 0.1634], ["C", "2a", 0.0216, 0.3265, 0.9152], ["C", "2a", 0.0878, 0.6684, 0.8248], ["C", "2a", 0.1531, 0.3026, 0.9815], ["C", "2a", 0.1789, 0.0393, 0.7296], ["C", "2a", 0.22, 0.6485, 0.8921], ["C", "2a", 0.2508, 0.4611, 0.9697], ["C", "2a", 0.3002, 0, 0.801], ["C", "2a", 0.3004, 0.7216, 0.3687], ["C", "2a", 0.3147, 0.672, 0.2621], ["C", "2a", 0.3249, 1, 0.5328], ["C", "2a", 0.3297, 0.8079, 0.8826], ["C", "2a", 0.344, 0.9397, 0.4196], ["C", "2a", 0.3734, 0.8385, 0.2061], ["C", "2a", 0.4015, 0.1063, 0.3626], ["C", "2a", 0.4168, 0.0565, 0.2567], ["H", "2a", 0.0554, 0.702, 0.076], ["H", "2a", 0.1122, 0.0222, 0.2169], ["H", "2a", 0.1141, 0.0216, 0.4757], ["H", "2a", 0.1792, 0.1575, 0.0411], ["H", "2a", 0.255, 0.5914, 0.4124], ["H", "2a", 0.28, 0.5026, 0.2227], ["H", "2a", 0.3282, 0.8381, 0.5831], ["H", "2a", 0.3545, 0.4409, 0.0173], ["H", "2a", 0.383, 0.117, 0.7985], ["H", "2a", 0.3866, 0.7997, 0.1237], ["H", "2a", 0.4029, 0.1228, 0.5774], ["H", "2a", 0.434, 0.2763, 0.4022], ["H", "2a", 0.4628, 0.1852, 0.213], ["O", "2a", 0.0217, 0.3186, 0.5873], ["O", "2a", 0.2623, 0.4371, 0.6618], ["O", "2a", 0.4449, 0.7783, 0.9414], ["N", "2a", 0.1946, 0.1216, 0.5172], ["S", "2a", 0.0343, 0.8828, 0.721], ["S", "2a", 0.1621, 0.2582, 0.6223]], "relaxed_in": "r²SCAN+rVV10", "before_relaxation": {"source": "a measured one from the Crystallography Open Database", "space_group": "P2_1", "cell": {"a": 10.391, "b": 5.7, "c": 12.808, "beta": 102.46}, "sites": [["C", "2a", 0.0013, 0, 0.1629], ["C", "2a", 0.032, 0.3315, 0.914], ["C", "2a", 0.093, 0.663, 0.8215], ["C", "2a", 0.1586, 0.316, 0.9757], ["C", "2a", 0.1787, 0.027, 0.7217], ["C", "2a", 0.221, 0.6552, 0.8839], ["C", "2a", 0.2524, 0.4752, 0.9611], ["C", "2a", 0.2955, 0.001, 0.7886], ["C", "2a", 0.2958, 0.7158, 0.3613], ["C", "2a", 0.3136, 0.6744, 0.2593], ["C", "2a", 0.3174, 0.9754, 0.5226], ["C", "2a", 0.3246, 0.8225, 0.8725], ["C", "2a", 0.3383, 0.9245, 0.4124], ["C", "2a", 0.3737, 0.8345, 0.2074], ["C", "2a", 0.3963, 0.0838, 0.3583], ["C", "2a", 0.4153, 0.0399, 0.257], ["H", "2a", 0.0315, 0.725, 0.075], ["H", "2a", 0.0864, 0.0062, 0.2046], ["H", "2a", 0.1305, 0.0896, 0.4565], ["H", "2a", 0.1801, 0.1984, 0.0268], ["H", "2a", 0.2552, 0.6033, 0.3958], ["H", "2a", 0.2838, 0.5342, 0.2254], ["H", "2a", 0.3184, 0.8299, 0.5621], ["H", "2a", 0.3376, 0.4644, 0.0024], ["H", "2a", 0.3629, 0.103, 0.7814], ["H", "2a", 0.3862, 0.8039, 0.139], ["H", "2a", 0.3881, 0.0742, 0.5607], ["H", "2a", 0.424, 0.2265, 0.3906], ["H", "2a", 0.4567, 0.1512, 0.2225], ["O", "2a", 0.0238, 0.2984, 0.5891], ["O", "2a", 0.261, 0.4076, 0.6474], ["O", "2a", 0.4355, 0.8122, 0.9301], ["N", "2a", 0.1894, 0.0952, 0.515], ["S", "2a", 0.0375, 0.867, 0.72], ["S", "2a", 0.1606, 0.2351, 0.6157]]}}, "measured": ["Measured at an unlisted temperature: a = 10.391 Å, b = 5.700 Å, c = 12.808 Å and β = 102.46° (Mahato et al., Chemical communications (Cambridge, England), 2018; COD 7121133). The relaxed volume is 6.5% smaller. In the measured cell, the relaxed fractional coordinates put every atom but H within 0.28 Å of its measured place, and every H within 0.54 Å. A measured place of H is often rough, above all where it was found with X-rays, which hardly see H and put it too near the atom that it is bonded to."], "notes_on_the_results": {"notes": ["DFT reaches this structure both by itself and after a learned potential has taken the relaxation's first steps. No distortion of lower symmetry was looked for, except any that an order of spins or orbitals brings, so the crystal may be unstable against one.", "Its volume ends 7% smaller than in the measured structure from which it began. The calculation leaves out thermal and zero-point expansion.", "The strongest bonds, judged by their lengths, form separate C₁₆H₁₃O₃NS₂ groups, and the shortest contact between those is H–O at 1.82 Å. Between atoms other than H it is O–N at 2.84 Å.", "No moments survive from a start with parallel spins.", "The band gap is direct, at a point near k = (0.08, 0.45, −0.14). The valence bands are as high at a point near k = (0.43, 0.47, −0.48), to within 0.01 eV. Here k is in the reciprocal axes of the conventional cell."]}, "run_times": {"relaxation_and_ground_state": ["The learned potential PET-MAD, first guess at the structure, which DFT may not use (70 atoms): 72 s on 4 vCPUs (AMD EPYC).", "r²SCAN+rVV10 single point, 2 runs (70 atoms, 18 k-points, spin-polarised): 16 to 27 s each on 16 vCPUs (AMD EPYC).", "r²SCAN+rVV10 relaxation, 4 runs (70 atoms): from 9 s (18 k-points, 2 steps) to 2.6 min (18 k-points, 15 steps) on 16 vCPUs, summing to 3.6 min.", "r²SCAN+rVV10 single point with band energies, 4 runs (70 atoms, 18 k-points): from 23 s (bands at 32 k-points) to 54 s (bands at 47 k-points) on 16 vCPUs, summing to 2.6 min.", "Together these used 1.9 vCPU-hours."]}}